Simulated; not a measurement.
{"formula": "LaMgGa", "space_group": "P-62m", "property": "optical response and colour of a metal", "method": {"name": "r²SCAN", "program": "dft", "known_error": "In our tests on 21 metals, its reflectance near 633 nm missed the measured one by 4 percentage points in the median, but by 19 to 28 in copper, TiN and AuAl₂, and in an earlier test by 38 in VN."}, "notes": ["The spectrum is that of independent particles, without local fields or spin–orbit coupling. The free electrons' damping isn't calculated, but taken as 0.1 eV. The transitions between bands are smeared by 0.1 eV, and their lifetimes, which would smooth peaks and dips, are left out.", "A reflectance is a flat surface's at normal incidence, and the colour is that of its mirror reflection in daylight. They and ε are means over polarisations. The film is free-standing and has that mean ε, and the sunlight is AM1.5G. The sphere is far smaller than the wavelength, and a value for a range is a mean over photon energy.", "r²SCAN misplaces the f levels of La, so the transitions from or to them are unreliable."], "caution": "Some of these results are doubtful; see the notes after them.", "values": {"unscreened_plasma_energy_of_free_electrons_eV": null, "polarisation_of_plasmon_and_onset": "none, as they are those of the mean ε", "lowest_plasmon_eV": null, "interband_onset_eV": null, "reflectance_percent": {"450 nm": 62, "550 nm": 63, "633 nm": 63, "650 nm": 63}, "permittivity_at_633_nm": {"ε1": -5.4, "ε2": 29}, "interband_ε2": {"0.5 eV": 28, "0.75 eV": 40, "1 eV": 38, "1.25 eV": 41, "1.5 eV": 34, "2 eV": 28, "3 eV": 11, "5 eV": 8.0}, "plasmonic_quality_−ε1/ε2_at_633_nm": 0.19, "colour_CIELAB": {"L*": 83, "a*": -1, "b*": 1, "C*": 1}, "sunlight_absorbed_by_an_opaque_piece_percent": 39, "daylight_through_a_10_nm_film_percent": 18, "width_of_hyperbolic_range_eV": 0.0, "absorption_of_a_small_sphere_in_water_um2_per_um3": {"400 to 700 nm": 15, "700 to 1350 nm": 3.3}, "mean_interband_ε2_from_800_to_2500_nm": 37}, "structure": {"cell": {"a": 7.584, "c": 4.628}, "sites": [["La", "3f", 0.4236, 0, 0], ["Mg", "3g", 0.7591, 0, 0.5], ["Ga", "1a", 0, 0, 0], ["Ga", "2d", "1/3", "2/3", 0.5]], "relaxed_in": "r²SCAN", "starting_structure": "a measured one from the Crystallography Open Database"}, "ground_state": {"method": "r²SCAN", "program": "dft", "energy_above_hull_meV_per_atom": 0, "magnetic_order": "none"}, "notes_on_the_results": {"notes": ["In this method it is a semimetal, whose few free carriers depend on how the Fermi level is smeared. Their plasma energy comes out about 1.1 eV (0.9 across c and 1.4 along c), which is too rough to count as a value, and the plasmon gets none either.", "Up to 8 eV, the mean ε₂ of the transitions between bands has local peaks of 42 at 1.2 eV and 8.0 at 4.9 eV. It is already over 1 at 0.3 eV, the lowest energy that is looked at, so no onset is given.", "At 633 nm, depending on the polarisation, it reflects 65% across c and 58% along c, a contrast of 6 points by the unrounded values.", "Between 0.5 and 5 eV, a small sphere of it in water absorbs with its most prominent peak at 4.40 eV, where its cross-section for each volume is 78 μm² per μm³ and ε is −2.5 + 5.5i for the polarisation that absorbs most. The sphere's plasmon needs ε₁ near −3.5 and a small ε₂.", "From 4.49 eV to 4.86 eV, ε₁ is negative for one polarisation and positive for another, and that is the widest of several such stretches. But to count as hyperbolic it has to be larger in size than ε₂ in both, and no such range is 0.05 eV wide. Within that stretch it comes nearest at 4.68 eV, where ε is −1.5 + 6.7i across c and 1.9 + 8.1i along c."]}, "run_times": {"this_property": ["r²SCAN single point with independent-particle optics (9 atoms, 360 k-points, 100 empty bands): 67 min on 4 vCPUs (Intel Xeon)."]}}